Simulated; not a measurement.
{"formula": "Cs2GeCl6", "space_group": "Fm-3m", "property": "surface energy and band edges", "of": {"face": "(1 1 0)", "termination": "2 Cl, with Cs2GeCl2 at 1.64 Å beneath it as cut"}, "method": {"name": "r²SCAN+rVV10 on a slab, with HSE06 for the band edges that are marked so", "program": "dft", "known_error": "In our tests on ten faces, ionisation energies were on average 0.4 eV off in HSE06 and 0.8 in r²SCAN, and up to 1.1 and 1.7 too low (MgO), and seven faces' affinities 0.3 and 0.4 eV off on average, and up to 0.9 and 1.2; the surface energy is untested."}, "notes": ["The band edges are the crystal's own, and leave out the face's states in the gap.", "The cut breaks 16.5 Cs–Cl (3.59 Å) bonds per nm², for the two new faces together.", "The slab is bare and stoichiometric. A learned potential (PET-OMat) chose its cut and starting positions, from which r²SCAN+rVV10 relaxed it, with its middle held. A reconstruction may have been missed.", "The remaining notes are on the crystal's structure and ground state.", "The gap of a halide in r²SCAN+rVV10 is typically 25 to 35% too narrow, by our tests."], "values": {"surface_energy_J_per_m2": 0.22, "ionisation_energy_eV": 7.38, "electron_affinity_eV": 4.87, "ionisation_energy_hse06_eV": 8.0, "electron_affinity_hse06_eV": 4.53, "gap_at_face_eV": 2.32, "filled_surface_states_above_valence_top_eV": 0.2, "tensile_surface_stress_averaged_over_directions_N_per_m": 0.0, "outer_atoms_move_out_from_slab_middle_A": {"Cl": -0.04}}, "structure": {"cell": {"a": 10.147}, "sites": [["Cs", "8c", 0.25, 0.25, 0.25], ["Ge", "4a", 0, 0, 0], ["Cl", "24e", 0.2281, 0, 0]], "relaxed_in": "r²SCAN+rVV10", "starting_structure": "a measured one from the Crystallography Open Database", "slab": {"atoms": 45, "thickness_A": 17.9, "surface_cell": {"a": 7.18, "b": 10.15, "gamma": 90.0}}}, "ground_state": {"method": "r²SCAN+rVV10", "program": "dft", "energy_above_hull_meV_per_atom": 0, "magnetic_order": "none"}, "run_times": {"this_property": ["The learned potential PET-OMat, first guess at the structure, which DFT may not use (9 atoms): 13 s on 4 vCPUs (AMD EPYC).", "The learned potential PET-OMat, screening and relaxations of candidate slabs, 3 runs (at most 128 atoms): from 41 s (1 face) to 4.0 min (8 faces) on 16 vCPUs, summing to 5.6 min.", "r²SCAN+rVV10 relaxation in a fixed cell, 6 runs (cell with vacuum): from 17 s (27 atoms, 6 k-points, 4 steps) to 81 s (72 atoms, 3 k-points, 4 steps) on 16 vCPUs (Intel Xeon), summing to 3.8 min.", "r²SCAN+rVV10 single point, 7 runs: from 8 s (9 atoms, 45 k-points) to 42 s (27 atoms, 6 k-points, cell with vacuum) on 4 vCPUs (Intel Xeon), summing to 2.7 min.", "r²SCAN+rVV10 single point, 5 runs (cell with vacuum): from 11 s (36 atoms, 9 k-points) to 86 s (72 atoms, 9 k-points) on 16 vCPUs (Intel Xeon), summing to 2.8 min.", "r²SCAN+rVV10 single point with band energies, 3 runs (cell with vacuum): from 17 s (36 atoms, 9 k-points, bands at 7 k-points) to 1.9 min (72 atoms, 9 k-points, bands at 15 k-points) on 16 vCPUs (Intel Xeon), summing to 3.0 min.", "r²SCAN+rVV10 single point with band energies, 2 runs (9 atoms, bands at 1 k-point): 6 s (3×3×3 k-mesh) and 7 s (4×4×4 k-mesh) on 4 vCPUs (Intel Xeon).", "HSE06 single point (9 atoms, 4×4×4 k-mesh): 8 s on 16 vCPUs (AMD EPYC).", "HSE06 single point, 3 runs (cell with vacuum): from 20 s (27 atoms, 4 k-points) to 1.8 min (45 atoms, 2 k-points) on 16 vCPUs (Intel Xeon), summing to 2.7 min.", "Together these used 5.0 vCPU-hours.", "These runs were for 3 cuts of its faces together."]}}